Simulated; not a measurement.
{"material": "amorphous In₄₂Sn₄₀W₁₈ oxide", "nominal_atomic_percent": {"In": 14.14, "O": 66.33, "Sn": 13.47, "W": 6.06}, "how_its_cells_were_made": "The learned potential PET-MAD-S 1.6 cooled 6 melts of about 99 atoms (starting temperature 3300 to 4200 K) at 73 to 93 K/ps, with its pressure corrected to DFT's, to 45% of their starting temperature, and then to 300 K in a few ps. VASP, in r²SCAN+rVV10 without spin, then relaxed each glass's atoms and volume at 0 K. Springs kept the hot anions from pairing. So fast a quench leaves more disorder than a real glass has, and the composition may really crystallise or unmix.", "cell": "Number 3 of 6. One cell's values scatter about the glass's.", "atoms_in_the_cell": {"In": 14, "O": 65, "Sn": 13, "W": 6}, "structure": {"method": "A learned potential's quench, last relaxed in r²SCAN+rVV10 by our DFT code.", "cubic_cell_side_angstrom": 11.028, "positions_angstrom": {"In": [[6.1, 3.5, 1.71], [3.27, 4.7, 1.02], [2.11, 4.43, 8.49], [10.51, 2.39, 8.49], [2.4, 9.43, 8.47], [0.33, 2.38, 5.2], [6.99, 5.84, 4.67], [7.83, 5.46, 9.13], [7.38, 1.0, 3.51], [2.76, 1.37, 7.16], [10.53, 10.51, 3.01], [4.35, 10.04, 2.13], [10.83, 10.12, 6.57], [5.23, 9.57, 10.0]], "O": [[0.82, 6.8, 10.66], [11.01, 7.27, 4.75], [5.56, 2.43, 3.57], [8.85, 9.87, 7.06], [2.23, 1.7, 4.99], [0.5, 3.75, 9.83], [6.63, 9.67, 8.4], [9.16, 6.96, 7.64], [3.93, 5.21, 7.46], [9.51, 5.97, 10.19], [1.27, 0.06, 7.67], [4.28, 10.88, 0.25], [9.48, 2.65, 4.15], [0.55, 8.55, 7.83], [2.39, 9.19, 2.09], [2.18, 1.66, 10.88], [4.46, 3.01, 0.55], [6.53, 6.69, 7.96], [5.28, 6.88, 5.65], [1.68, 9.17, 10.52], [6.43, 9.69, 5.9], [0.55, 4.58, 4.97], [9.88, 1.87, 6.6], [6.54, 4.13, 5.86], [0.26, 11.02, 4.8], [9.29, 10.71, 1.31], [2.71, 6.48, 4.46], [4.04, 8.12, 9.09], [4.97, 8.4, 0.85], [4.31, 2.27, 5.88], [4.17, 8.98, 4.04], [6.29, 1.89, 7.72], [7.46, 1.37, 5.55], [9.61, 8.82, 9.97], [6.3, 6.3, 10.48], [5.04, 5.36, 1.86], [6.37, 7.39, 3.28], [8.62, 3.7, 8.07], [3.02, 8.55, 6.56], [8.1, 7.86, 1.3], [3.11, 3.7, 3.21], [6.14, 1.44, 10.31], [3.67, 2.74, 8.6], [10.02, 3.31, 0.87], [1.23, 2.92, 7.29], [8.44, 1.19, 8.83], [0.5, 5.78, 7.84], [7.16, 9.97, 10.87], [1.38, 3.89, 1.15], [3.51, 0.86, 2.85], [3.25, 5.41, 10.06], [3.84, 0.05, 8.68], [10.68, 1.27, 10.28], [8.67, 10.3, 3.93], [10.41, 5.43, 2.31], [6.1, 4.08, 8.86], [1.89, 6.53, 1.85], [7.79, 2.31, 2.0], [8.01, 7.6, 5.31], [7.76, 3.64, 10.66], [10.84, 8.68, 1.67], [0.44, 1.18, 2.02], [8.91, 4.98, 5.45], [7.5, 4.93, 2.76], [6.23, 10.41, 2.93]], "Sn": [[7.51, 8.26, 7.16], [7.27, 0.14, 7.15], [7.13, 9.04, 4.12], [4.06, 1.51, 10.23], [10.93, 5.08, 0.29], [4.78, 6.28, 9.05], [8.35, 3.12, 6.06], [6.17, 6.94, 1.36], [0.94, 5.96, 3.57], [10.44, 6.01, 6.17], [9.12, 3.79, 2.58], [5.1, 3.56, 7.17], [10.65, 7.29, 9.04]], "W": [[3.78, 7.72, 5.2], [3.73, 2.23, 3.94], [1.41, 8.24, 0.98], [8.66, 9.32, 0.39], [7.25, 2.48, 9.39], [0.59, 2.12, 0.51]]}}, "density": {"method": "The volume that VASP's r²SCAN+rVV10 gave after the learned potential's quench.", "known_error": "It was 4% from the measured density (root mean square) in 45 oxide glasses and dense films.", "g_per_cm3": 6.55}, "thermal_conductivity": {"method": "Calculated by the harmonic theory of Allen and Feldman, in r²SCAN+rVV10 without spin, by our plane-wave PAW DFT code. That relaxed the cell's atoms again at its volume, to 0.003 eV/Å, and found its force constants by perturbation theory, at 500 eV and Γ. They were interpolated to 4×4×4 wavevectors, with the long-ranged forces of the Born charges. A mode's diffusivity sums its couplings to the others by the heat flux, and we gave that sum's delta function a Gaussian's standard deviation of 1.1 meV, which is four spacings of the lower half of the modes. The modes have Bose–Einstein statistics, and the structure is frozen at every temperature. Anharmonicity, the long free paths of sound waves, any electrons' heat and a film's interfaces are left out.", "known_error": "It usually reads low, and it failed its check on films. For about 55 bulk oxide glasses at room temperature, it gave a median 0.8 of the measured value, and 0.65 to 1.1 for eight in ten. About a quarter of those were measured as diffusivities, which we multiplied by our own heat capacities. For 19 oxide and nitride films the median was 0.8 too, but that range was 0.5 to 1.6, and it predicted the changes between one laboratory's films no better than assuming none. In–Zn and In–Ga–Zn oxides read 0.45 to 0.75, and no oxide of Hf or Zr could be checked. Other temperatures are nearly unchecked, and the cold values can be much lower still, as Si₃N₄'s was at 100 K.", "at_300_k_w_per_m_k": 0.664, "along_x_y_and_z_at_300_k_w_per_m_k": [0.705, 0.599, 0.687], "by_temperature_w_per_m_k": {"100 K": 0.383, "150 K": 0.499, "200 K": 0.575, "250 K": 0.627, "300 K": 0.664, "400 K": 0.708, "500 K": 0.733, "600 K": 0.748}}, "dielectric_response": {"method": "Perturbation theory in r²SCAN+rVV10 by our DFT code, on a shifted 2×2×2 mesh, with the ions' part from the harmonic modes at Γ. One soft mode can dominate that part in a cell.", "known_error": "These weren't themselves checked against measurements. In 356 oxide cells both constants were a median 2% above those of a method in VASP, whose static constant erred by about 25% against measured oxides. That one was 1.6 to 1.8 times too high for five of nine films with much La or Zr, and only 0.4 to 0.6 of the four highest measured constants, those of Nb₂O₅, SrTa₂O₆, LaLuO₃ and a bismuth borate.", "electronic_dielectric_constant": 4.07, "static_dielectric_constant": 12.6, "mean_born_charges_e": {"In": 3.47, "O": -2.01, "Sn": 4.04, "W": 4.94}}, "run_times": ["r²SCAN+rVV10 relaxation, perturbation theory with a field and Allen–Feldman sums in our DFT code (98 atoms): 601 s on 16 vCPUs (AMD EPYC)."]}